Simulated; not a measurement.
{"formula": "Ti3NbNi12", "space_group": "P4/mmm", "property": "orbital make-up of the electronic states", "method": {"name": "r²SCAN, with Löwdin's projections of the states", "program": "our DFT code", "known_error": "In our tests on 61 crystals, our DFT code and VASP agreed within 0.05 eV on a centre and 1 point on a share nine times in ten, but another choice of orbitals often changes a share by 10 to 60% of itself, and typically moves a centre by 0.1 eV, or by 0.3 for an early metal's d and 0.7 for a metal's p."}, "notes": ["Our DFT code projects the states on free atoms' orbitals, made orthogonal by Löwdin's method, and our own script averages over energy, so counts and shares are approximate.", "A shell's centre is the mean energy of the middle 80% of its filled states, over all its element's atoms, and its marks are the means around their 10% and 90% points. Its count includes its share of the bonds, so a formally empty shell has one too.", "Energies are from the Fermi level, and states are counted down to −12 eV, or −17 for Ti 3d and Nb 4d. A shell may have gaps between its marks, so its centre is a mean and needn't be a level. Weight in a distant band can pull a mark far out, and the centre too.", "Densities of states are of both spins, and are converged to about 5%, except beside narrow peaks and in dips. Those at the Fermi level are averaged over about 0.1 eV, so beside a steep edge they take in its tail.", "The rest of the states lies in shells that aren't named, such as most elements' outer s, or in no orbital, as between the atoms. Most metals' empty p shells aren't projected on, so their neighbours' counts and shares take in part of that weight."], "structure": {"cell": {"a": 3.592, "c": 14.371}, "sites": [["Ti", "1a", 0, 0, 0], ["Ti", "2g", 0, 0, 0.246], ["Nb", "1b", 0, 0, 0.5], ["Ni", "1c", 0.5, 0.5, 0], ["Ni", "1d", 0.5, 0.5, 0.5], ["Ni", "2h", 0.5, 0.5, 0.2481], ["Ni", "4i", 0, 0.5, 0.1236], ["Ni", "4i", 0, 0.5, 0.3718]], "relaxed_in": "r²SCAN", "starting_structure": "a calculated one from the Alexandria database"}, "values": {"filled_shells": {"Ti 3d": {"electrons_per_atom": 2.9, "centre_eV": -3.45, "lower_mark_eV": -5.3, "upper_mark_eV": -1.4}, "Nb 4d": {"electrons_per_atom": 4.4, "centre_eV": -4.05, "lower_mark_eV": -5.9, "upper_mark_eV": -1.2}, "Ni 3d": {"electrons_per_atom": 8.8, "centre_eV": -2.88, "lower_mark_eV": -4.5, "upper_mark_eV": -1.5}}, "states_at_the_fermi_level_per_eV_per_atom": 0.69, "mean_states_per_eV_per_atom_in_ranges_from_the_fermi_level": {"−1.5 to 0 eV": 0.5, "−0.3 to 0 eV": 0.27, "0 to 0.3 eV": 1.79, "0 to 1.5 eV": 1.24}, "shares_at_the_fermi_level_percent": {"Ni 3d": 37, "Nb 4d": 24, "Ti 3d": 22, "the rest": 18}, "states_at_the_fermi_level_per_eV_per_atom_of_its_element": {"Ti 3d": 0.8, "Nb 4d": 2.59, "Ni 3d": 0.34}}, "ground_state": {"method": "r²SCAN", "program": "our DFT code", "energy_above_hull_meV_per_atom": 58, "magnetic_order": "none"}, "notes_on_the_results": {"notes": ["Within 1.5 eV of the Fermi level the density of states, per eV and atom and averaged over about 0.1 eV, is highest (2.65) at +0.35 eV. It stays above half of that from +0.08 to +0.72 eV. Within 1.5 eV of the Fermi level it is lowest (0.039) at −0.45 eV."]}, "run_times": {"this_property": ["Our DFT code, r²SCAN single point with density of states (16 atoms, 300 k-points, 1,620-point k-mesh for the density of states): 70 s on 16 vCPUs (Intel Xeon)."]}}